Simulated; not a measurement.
{"formula": "Sr6YFe(BO3)6", "space_group": "R-3", "property": "magnetic ordering temperature, exchange couplings and magnons", "method": {"name": "r²SCAN+U (U = 2.5 eV on Fe) fit to collinear orders' energies, with a classical Monte Carlo", "program": "The DFT code and UppASD 6.0.2", "known_error": "On oxides and fluorides with a U it was mostly too low, and came within a quarter of the measured ordering temperature for 7 of 9 in our first test but only 1 of 11 in a second, where it gave 0.1 to 2 times the measured one, and it was far too high for a ferromagnetic iodide."}, "notes": ["These values belong to the calculated collinear order, which may well not be the real one, and another order would have others.", "The couplings are from the energies of collinear orders, with the relaxed crystal held. 6 runs were made, in cells of up to 64 atoms. The k-meshes have 12 to 27 points.", "The model leaves out anisotropy, which can hold a collinear order against a small gain.", "The Curie–Weiss temperature is much rougher than an ordering temperature, and can have the wrong sign where couplings compete.", "A coupling's neighbours are the number of such pairs that an atom of its first site has, on average.", "With the same couplings, quantum spins S would have mean-field and Curie–Weiss temperatures (S + 1)/S times as large as these classical ones.", "With a U the couplings and magnons may still be too strong. Classical spins order too low, which can hide that in the temperature.", "The remaining notes are on the crystal's structure and ground state.", "In our tests on oxides, the gap in r²SCAN with a U missed measured ones by 0.5 eV on average, and was about as often too wide as too narrow.", "r²SCAN+U can choose the wrong magnetic order, or give one to a crystal that really has none."], "caution": "Some of these results are doubtful; see the notes after them.", "structure": {"cell": {"a": 12.202, "c": 9.182}, "sites": [["Sr", "18f", 0.043, 0.4714, 0.3062], ["Y", "3a", 0, 0, 0], ["Fe", "3b", 0, 0, 0.5], ["B", "18f", 0.0574, 0.1939, 0.2403], ["O", "18f", 0.0055, 0.263, 0.1904], ["O", "18f", 0.0341, 0.872, 0.1496], ["O", "18f", 0.0461, 0.1596, 0.386]], "relaxed_in": "r²SCAN+U (U = 2.5 eV on Fe)", "starting_structure": "a calculated one from the Materials Cloud three-dimensional crystals database, as copied in the data set Massive Atomic Diversity"}, "values": {"curie_temperature_K": null, "mean_field_temperature_K": null, "curie_weiss_temperature_K": -0.41, "model_keeps_the_order": false, "magnon_bandwidth_meV": null, "mean_spins_with_what_they_induce_μB": {"Fe": 5.0}, "chief_couplings": [{"pair": "Fe–Fe", "distance_Å": 7.68, "neighbours": 6, "J_meV": -0.02}, {"pair": "Fe–Fe", "distance_Å": 9.18, "neighbours": 2, "J_meV": -0.01}, {"pair": "Fe–Fe", "distance_Å": 9.33, "neighbours": 6, "J_meV": 0.0}]}, "ground_state": {"method": "r²SCAN+U", "program": "dft", "energy_above_hull_meV_per_atom": 0, "magnetic_order": "ferromagnetic", "kind_of_order_is_decided_in_this_method": false}, "notes_on_the_results": {"notes": ["They are fitted to E = −Σ J e·e over pairs of unit vectors, so a positive J favours parallel spins. There are 3 couplings, out to 9.3 Å, which take in those of longer bonds. They have as many terms as there are energies, so nothing tests the fit. One of the orders lies 0.11 meV per spin below the calculated order.", "All of one atom's couplings add up to: Fe −0.11 meV.", "Cooled in UppASD, the model ends in another collinear order, 0.11 meV per spin below this order. In that state the Fe–Fe pairs at 7.68 Å that are parallel in this order have a mean cosine of −1.00, and the Fe–Fe pairs at 9.18 Å that are parallel in this order have a mean cosine of −1.00.", "In a classical Monte Carlo (UppASD) the cooled state orders at 0.32 K, against 0.42 K in mean field. Since that state isn't the collinear order that was calculated, neither of its temperatures is given as a value.", "The remaining notes are on the crystal's structure and ground state.", "The magnetic order is undecided, since the lowest states are too close to rank with confidence. The spins lie 7.7 Å or more apart and hardly couple, so they would be paramagnetic at all but the lowest temperatures."]}, "run_times": {"this_property": ["r²SCAN+U single point, 6 runs (64 atoms, spin-polarised): from 20 s (3×3×3 k-mesh) to 79 s (18 k-points) on 16 vCPUs, summing to 3.9 min.", "UppASD, classical Heisenberg Monte Carlo temperature scan with the model's ground state (1 spin and 7 couplings per cell, supercells of some thousands of spins): 21 s on 16 vCPUs (AMD EPYC).", "Together these used 68 vCPU-minutes."]}}